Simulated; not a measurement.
{"formula": "Y3Ag2In4", "space_group": "C2/m", "property": "electric field gradients and quadrupole couplings", "method": {"name": "r²SCAN", "program": "dft", "known_error": "In our tests on 74 crystals, none a known magnet or with a U, 83 quadrupole couplings lay typically 10% from the measured ones, but small ones can be far off, and in four salts with nearly degenerate d orbitals Fe's Mössbauer splittings were mostly 1.6 to 3 times too large."}, "notes": ["The gradients are for atoms at rest. Vzz is the tensor's principal value of largest size. A coupling is the size of eQVzz/h, for the isotope's tabulated quadrupole moment Q (Stone, IAEA, INDC(NDS)-0833, 2021). A site's number counts its element's sites in the structure's order.", "Spin–orbit coupling is left out, which can move the gradients at and beside In. In our tests it moved some heavy elements' by next to nothing, and Bi's in Bi₂Se₃ by over half.", "The gradients are those of the magnetic state, whose order, uneven filling of the orbitals or slight distortion can give a site a gradient or an asymmetry that the structure's symmetry forbids. Where it makes a site's atoms differ, the largest is given. An NQR line leaves out the hyperfine field of that order, which would split it."], "caution": "Some of these results are doubtful; see the notes after them.", "values": {"sites": {"Y1": {"Vzz_1e21_V_per_m2": -3.87, "asymmetry": 0.27}, "Y2": {"Vzz_1e21_V_per_m2": -4.39, "asymmetry": 0.23}, "Ag": {"Vzz_1e21_V_per_m2": 11.8, "asymmetry": 0.12}, "In1": {"Vzz_1e21_V_per_m2": 10.1, "asymmetry": 0.7, "Vzz_axis": "at 89° to its shortest bond (to Ag)", "isotope": "115In", "quadrupole_coupling_size_MHz": 189, "highest_NQR_line_MHz": 30.2}, "In2": {"Vzz_1e21_V_per_m2": 7.88, "asymmetry": 0.89, "Vzz_axis": "at 87° to its shortest bond (to Ag)", "isotope": "115In", "quadrupole_coupling_size_MHz": 147, "highest_NQR_line_MHz": 22.9}}}, "structure": {"cell": {"a": 11.047, "b": 4.818, "c": 9.119, "beta": 116.13}, "sites": [["Y", "2a", 0, 0, 0], ["Y", "4i", 0.329, 0, 0.3457], ["Ag", "4i", 0.397, 0, 0.7271], ["In", "4i", 0.0387, 0, 0.3691], ["In", "4i", 0.2623, 0, 0.9202]], "relaxed_in": "r²SCAN", "starting_structure": "a calculated one from the Alexandria database"}, "ground_state": {"method": "r²SCAN", "program": "dft", "energy_above_hull_meV_per_atom": 14, "magnetic_order": "ferromagnetic"}, "notes_on_the_results": {"notes": ["By Löwdin's projections, In1's p orbital along the axis of Vzz holds 0.78 electrons, and the two across it 0.92 each on average; In2's p orbital along the axis of Vzz holds 0.76 electrons, and the two across it 0.85 each on average. These counts move charge from anions to cations, so they compare only between sites with like neighbours, and to about 0.03 electron. In our tests an imbalance of under 0.2 electron followed the gradient poorly.", "At Y1, Y2 and Ag, a coarser mesh of k-points may change the gradient by up to a quarter, or by 0.04 × 10²¹ V/m² where it is small.", "Where the asymmetry is near 1, Vzz's sign and axis say little.", "The remaining notes are on the crystal's structure and ground state.", "DFT often gives a metal weak moments that the real one lacks, so this one's may not be real."]}, "run_times": {"this_property": ["r²SCAN single point with electric field gradients, 2 runs (9 atoms, spin-polarised): 62 s (980 k-points) and 2.9 min (1,920 k-points) on 16 vCPUs (AMD EPYC).", "r²SCAN single point (9 atoms, 400 k-points, spin-polarised): 50 s on 16 vCPUs (AMD EPYC).", "Together these used 75 vCPU-minutes."]}}